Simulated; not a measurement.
{"formula": "ScPtGaAl", "space_group": "Cmc2_1", "property": "relaxed structure and formation energy", "method": {"name": "r²SCAN", "program": "dft", "known_error": "On alloys and other crystals with few anions or none in our tests, it missed measured formation enthalpies by 0.05 eV per atom and volumes by 1.5% on average. Its competing phases and elements may have used any of our builds. Put on one zero, their energies agreed within 0.13 meV per atom in nine of ten, but about one magnetic run in fifty ended in another state."}, "notes": ["A learned potential took the relaxation's first steps, and DFT finished it. No distortion of lower symmetry was looked for, except any that an order of spins or orbitals brings, so the crystal may be unstable against one.", "The values with spin–orbit coupling rest on a further run, with no atom moved. All the others leave it out.", "The hull is built from a list of measured and predicted phases of these elements, in the same method. Most of those were relaxed by a learned potential and then loosely by DFT, which in a few left the potential's cell as it was.", "In our tests the cohesive energies of 22 transition metals missed by 0.4 eV per atom on average, and a compound carries its elements' errors in proportion.", "The states at the Fermi level are averaged over about 0.1 eV.", "The formation energy is relative to hcp Sc (ferromagnetic in r²SCAN, unlike the real metal; the moments lower that metal by about 40 meV per Sc atom), fcc Pt, α-Ga and fcc Al.", "Our list of phases has no other structure of this formula, so none was compared."], "structure": {"cell": {"a": 4.185, "b": 9.751, "c": 6.679}, "sites": [["Sc", "4a", 0, 0.0773, 0], ["Pt", "4a", 0, 0.207, 0.5007], ["Ga", "4a", 0, 0.3732, 0.7956], ["Al", "4a", 0, 0.3598, 0.1952]], "relaxed_in": "r²SCAN", "before_relaxation": {"source": "a calculated one from the Open Quantum Materials Database", "space_group": "Cmc2_1", "cell": {"a": 4.212, "b": 9.813, "c": 6.711}, "sites": [["Sc", "4a", 0, 0.0785, 0], ["Pt", "4a", 0, 0.2062, 0.4987], ["Ga", "4a", 0, 0.3736, 0.7935], ["Al", "4a", 0, 0.3622, 0.1944]]}}, "values": {"formation_energy_eV_per_atom": -1.005, "energy_above_hull_meV_per_atom": 26, "cohesive_energy_eV_per_atom": 5.04, "band_gap_eV": 0.0, "states_at_fermi_level_per_eV_per_atom": 0.34, "unenhanced_sommerfeld_coefficient_mJ_per_K2_per_mol_of_atoms": 0.81, "density_g_per_cm3": 8.21, "volume_Å3_per_atom": 17.03, "magnetic_order": "none", "formation_energy_with_spin_orbit_eV_per_atom": -0.999, "band_gap_with_spin_orbit_eV": 0.0, "states_at_fermi_level_with_spin_orbit_per_eV_per_atom": 0.37, "dimensions_of_bonding": 3, "is_polar": true, "nearest_neighbours_Å": {"Pt–Al": 2.53, "Pt–Ga": 2.55, "Sc–Pt": 2.77}, "neighbours": {"Sc": "3 Pt (1 at 2.77 and 2 at 2.97 Å), 5 Ga (2 at 2.92 and 3 at 3.19 Å), 5 Al (2 at 2.98, 1 at 3.05 and 2 at 3.25 Å) and 2 Sc at 3.66 Å [2 more Pt at 3.57 Å]", "Pt": "3 Al (1 at 2.53 and 2 at 2.55 Å), 3 Ga (1 at 2.55 and 2 at 2.62 Å) and 3 Sc (1 at 2.77 and 2 at 2.97 Å)", "Ga": "3 Pt (1 at 2.55 and 2 at 2.62 Å), 2 Al at 2.67 and 2.69 Å and 5 Sc (2 at 2.92 and 3 at 3.19 Å) [2 more Al at 3.16 Å]", "Al": "3 Pt (1 at 2.53 and 2 at 2.55 Å), 2 Ga at 2.67 and 2.69 Å and 5 Sc (2 at 2.98, 1 at 3.05 and 2 at 3.25 Å) [2 more Ga at 3.16 Å]"}, "lowest_mixture_of_other_formulas": [{"formula": "Sc3PtGa5", "space_group": "P-62m", "share_of_atoms": 0.45, "formation_energy_eV_per_atom": -0.868, "structure_is_by_analogy": true}, {"formula": "ScPtAl", "space_group": "Pnma", "share_of_atoms": 0.3, "formation_energy_eV_per_atom": -1.232, "structure_is_by_analogy": true}, {"formula": "Pt2Al3", "space_group": "P-3m1", "share_of_atoms": 0.25, "formation_energy_eV_per_atom": -1.083, "structure_is_from": "the Materials Project"}], "energy_above_that_mixture_meV_per_atom": 26}, "notes_on_the_results": {"notes": ["No lower state came from starting with parallel or opposed spins."]}, "run_times": {"relaxation_and_ground_state": ["The learned potential PET-MAD, first guess at the structure, which DFT may not use (8 atoms): 16 s on 4 vCPUs (AMD EPYC).", "r²SCAN single point, 8 runs (8 atoms): from 9 s (288 k-points, light settings) to 31 s (750 k-points) on 4 vCPUs (AMD EPYC), summing to 2.5 min.", "r²SCAN single point, 4 runs (16 atoms, spin-polarised, light settings): from 10 s (120 k-points) to 19 s (144 k-points) on 16 vCPUs (AMD EPYC), summing to 61 s.", "r²SCAN relaxation, 2 runs (8 atoms): 13 s (750 k-points, 4 steps) and 14 s (288 k-points, 5 steps) on 16 vCPUs (AMD EPYC).", "r²SCAN single point with band energies (8 atoms, 320 k-points, bands at 286 k-points): 16 s on 16 vCPUs (AMD EPYC).", "r²SCAN single point with density of states (8 atoms, 162 k-points, 1,296-point k-mesh for the density of states): 11 s on 16 vCPUs (AMD EPYC).", "r²SCAN+SOC single point with density of states (8 atoms, 162 k-points, 1,296-point k-mesh for the density of states): 25 s on 16 vCPUs (AMD EPYC).", "Together these used 48 vCPU-minutes."]}}